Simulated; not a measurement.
{"film": "amorphous In–Ga–Zn oxide (In:Ga:Zn = 1:4:1)", "defect": "one added H", "method": "Plane-wave PAW DFT in VASP 6.6.1, with the potentials In_d, Ga_d_GW, Zn, O and H, at 450 eV, in a periodic amorphous cell of about 72 metal atoms, made self-consistent at the one k-point (¼, ¼, ¼). Each run begins with a rough one in PBEsol, which in a charged cell gives a BRMIX warning, as it starts from neutral atoms. Every run is a single point at a structure that r²SCAN relaxed in our DFT code, in a cell that a learned potential had quenched. A defect's structure is a minimum from a search about one site. It needn't be the lowest there, nor its charge the stable one. The cell has one defect for about 100 O, and a uniform background cancels any charge. Its O are matched to the perfect film's by the least movement, which also names any vacant site, and a distance from the defect is from the nearest of that site and its H. The O K edge is the absorption of X-rays by one O's 1s electron, in the dipole approximation, as the mean of three polarisations. The cell is made self-consistent, without spin, with a whole 1s electron or half of one taken from that O and from the cell, in the meta-GGA r²SCAN or LAK. With that density held, the empty levels are found at four special k-points. A line's energy is its level, plus the cost in total energy of the whole hole in the same functional, plus one constant for each method, which puts crystalline ZnO's highest peak at 537.6 eV, the median of seven published spectra, which span 1.1 eV. Lines are Gaussians, 1 eV wide at half height, and there are no vibrations or excitations of a second electron. Everything is for 528 to 548 eV. The edge is where the cross-section first reaches 0.25 Mb, the mean energy is weighted by it, and a peak is a maximum that stands out by 3% of the highest. An initial-state shift is the depth of r²SCAN's 1s level with no hole, less the mean in the perfect cell. For that, the levels of the half of the atoms that lie furthest from the defect are aligned with the perfect cell's. The O is the hydroxyl's, or at a vacancy the one within 4 Å whose level the vacancy changes most, up or down. It's compared with the O at the same site of the perfect film. A film's spectrum would be the mean over all its O. The initial-state shifts aren't corrected for the charged defect's periodic images or background. In, Ga and Zn count as bonded to O within 2.65, 2.35 and 2.5 Å, and to H within 2.45, 2.2 and 2.25, and H to O within 1.3.", "film's_making": "The film is modelled by 8 cubic, periodic and stoichiometric cells of 174 atoms, with no surface and no hydrogen of their own. A learned potential cooled each from a melt, at 10 K/ps from 1,900 to 700 K, at no pressure. r²SCAN relaxed the cells to zero pressure, though a cube keeps a shear stress of about 1 GPa, and aged them: it put a vacancy (neutral, and +2) or a proton at each O, or a hydride beside each metal atom, relaxed, undid that and relaxed again, and kept any form that was over 0.04 eV lower with no O–O or metal–metal bond. A wider search can still find lower ones. A sputtered or ALD film isn't made so, and its structure may differ.", "known_errors": "At three sites in r²SCAN with a whole hole, a 3×3×3 mesh in place of the four k-points changed the cross-section by 1% on average, and moved the edge and peaks by at most 0.1 eV, though a faint peak can come or go. No larger cell was tried, and no second code has repeated a spectrum.", "lab_check": "Six measured peaks of crystalline β-Ga₂O₃, In₂O₃ and Mg(OH)₂ were compared with our nearest ones. On the scale that we had fixed beforehand, from the highest peaks of ZnO and MgO, r²SCAN's with a whole hole were 1.0 eV off on average, or 30% of the peaks' spacing, which misses our bar of 15%. That matched different peaks of MgO, so after seeing the spectra we set the scale here on ZnO alone. On it the miss is 0.5 eV (15%) with a whole hole in either functional, which is no fresh test. Half a hole does as well on the oxides, but gives no separate first peak in the hydroxide. The heights weren't checked, and we found no measured spectrum of a film like these or of a defect.", "series": "O K edges: added H atoms in amorphous In–Ga–Zn oxide (In:Ga:Zn = 1:4:1)", "cell": {"name": "cell 2, site 131", "atoms_with_no_defect": "In12 Ga48 Zn12 O102", "side_Å": 12.82, "film's_density_g/cm³": 5.53}, "charge": "+1", "hydrogen_is": "a hydroxyl", "atoms_within_4_Å_of_the_defect_or_described_below,_by_their_numbers_in_this_cell,_xyz_in_Å": "H 174: 0.00 0.00 0.00; O 131: 0.48 0.10 0.89; O 85: -0.96 -0.35 -1.17; In 0: 0.02 -1.85 1.55; Ga 29: 0.19 1.71 1.75; Ga 21: -1.21 1.43 -1.75; O 107: 2.22 0.66 -1.28; O 77: 1.35 -2.31 -0.07; Ga 17: 2.44 -1.10 -0.90; Ga 48: -2.49 -1.57 -0.69; O 81: -1.67 -2.49 0.67; O 149: -2.13 2.31 -0.45; O 73: 1.18 2.89 0.79; O 120: -1.61 2.01 2.01; O 162: 0.27 2.43 -2.34; Ga 50: -0.99 -1.05 -3.12; Zn 69: 2.65 2.20 -0.20; Ga 42: 1.53 1.20 -2.89; O 172: -1.02 -0.81 3.23; Ga 37: -3.11 1.25 1.11; O 159: 0.72 -0.30 -3.49; O 95: -3.61 -0.20 0.05; O 90: -1.97 0.74 -3.26; O 142: 0.89 1.54 3.45", "O": "atom 131", "is": "a hydroxyl's O", "neighbours_(and_how_many_O_each_metal_has)": "Ga at 1.85 Å (4 O), In at 2.11 Å (5 O); H at 1.020 Å", "from_the_defect_Å": 1.02, "in_the_perfect_film": "Ga at 1.80 Å (4 O), In at 2.03 Å (5 O)", "moved_from_there_Å": 0.64, "initial-state_shift_in_r²SCAN_eV": 0.66, "of_which_the_change_from_the_perfect_film_eV": 1.42, "absorption_in_the_perfect_film": {"cross-section_in_Mb_at_every_0.5_eV_from_528_eV": {"r²SCAN, whole hole": "0.00 0.00 0.00 0.00 0.02 0.08 0.19 0.31 0.48 0.69 0.81 0.90 0.96 0.82 0.70 0.67 0.71 0.74 0.69 0.61 0.57 0.61 0.59 0.53 0.48 0.46 0.46 0.44 0.41 0.38 0.35 0.32 0.32 0.31 0.32 0.34 0.36 0.38 0.41 0.43 0.45", "r²SCAN, half a hole": "0.00 0.00 0.00 0.01 0.03 0.09 0.17 0.30 0.45 0.57 0.71 0.93 1.03 0.93 0.81 0.82 0.88 0.88 0.86 0.75 0.71 0.74 0.74 0.70 0.64 0.61 0.60 0.56 0.51 0.48 0.42 0.38 0.35 0.35 0.37 0.39 0.40 0.42 0.45 0.48 0.49", "LAK, whole hole": "0.00 0.00 0.00 0.00 0.02 0.09 0.20 0.31 0.48 0.69 0.83 0.93 0.98 0.83 0.70 0.66 0.67 0.68 0.63 0.56 0.54 0.58 0.56 0.50 0.46 0.46 0.46 0.43 0.39 0.36 0.34 0.32 0.31 0.30 0.31 0.34 0.36 0.38 0.40 0.43 0.44"}, "peaks_in_eV_(and_Mb)": {"r²SCAN, whole hole": "533.9 (0.96), 536.4 (0.74), 538.6 (0.61)", "r²SCAN, half a hole": "533.9 (1.03), 536.2 (0.88), 538.8 (0.74)", "LAK, whole hole": "533.9 (0.99), 538.6 (0.58)"}, "edge_eV": {"r²SCAN, whole hole": 531.25, "r²SCAN, half a hole": 531.32, "LAK, whole hole": 531.25}, "mean_energy_eV": {"r²SCAN, whole hole": 538.32, "r²SCAN, half a hole": 538.54, "LAK, whole hole": 538.27}}, "absorption_with_the_defect": {"cross-section_in_Mb_at_every_0.5_eV_from_528_eV": {"r²SCAN, whole hole": "0.00 0.00 0.00 0.00 0.00 0.00 0.00 0.00 0.01 0.03 0.10 0.23 0.42 0.57 0.65 0.72 0.87 0.97 0.88 0.73 0.74 0.80 0.97 1.44 1.56 1.10 0.73 0.58 0.52 0.57 0.67 0.61 0.47 0.40 0.38 0.35 0.33 0.33 0.31 0.33 0.37", "r²SCAN, half a hole": "0.00 0.00 0.00 0.00 0.00 0.00 0.00 0.00 0.02 0.05 0.13 0.24 0.34 0.41 0.48 0.64 0.83 0.92 0.78 0.68 0.69 0.68 0.65 0.77 1.14 1.41 1.37 1.18 0.94 0.90 0.99 0.92 0.75 0.62 0.52 0.46 0.42 0.38 0.38 0.43 0.46", "LAK, whole hole": "0.00 0.00 0.00 0.00 0.00 0.00 0.00 0.00 0.01 0.03 0.09 0.21 0.39 0.56 0.66 0.74 0.89 0.96 0.86 0.72 0.71 0.76 0.90 1.35 1.57 1.14 0.73 0.57 0.50 0.56 0.67 0.63 0.48 0.40 0.38 0.35 0.32 0.32 0.30 0.31 0.36"}, "peaks_in_eV_(and_Mb)": {"r²SCAN, whole hole": "536.5 (0.97), 539.8 (1.60), 543.1 (0.67)", "r²SCAN, half a hole": "536.4 (0.92), 540.6 (1.42), 543.1 (0.99)", "LAK, whole hole": "536.4 (0.96), 539.9 (1.59), 543.1 (0.68)"}, "edge_eV": {"r²SCAN, whole hole": 533.55, "r²SCAN, half a hole": 533.55, "LAK, whole hole": 533.61}, "mean_energy_eV": {"r²SCAN, whole hole": 539.81, "r²SCAN, half a hole": 540.53, "LAK, whole hole": 539.82}}, "change_from_the_perfect_film_eV": {"edge": {"r²SCAN, whole hole": 2.3, "r²SCAN, half a hole": 2.22, "LAK, whole hole": 2.37}, "mean energy": {"r²SCAN, whole hole": 1.49, "r²SCAN, half a hole": 1.99, "LAK, whole hole": 1.55}}, "run_times": ["r²SCAN ground state, with core levels and field gradients, in VASP, 2 runs (174 to 175 atoms): 726 to 844 s each on 16 vCPUs (AMD EPYC).", "r²SCAN single point with a core hole, and its absorption at that density, in VASP, 2 runs (174 to 175 atoms): 1,786 to 2,356 s each on 16 vCPUs (AMD EPYC).", "r²SCAN single point with half a core hole, and its absorption at that density, in VASP, 2 runs (174 to 175 atoms): 1,943 to 3,207 s each on 16 vCPUs (AMD EPYC, Intel Xeon).", "LAK single point with a core hole, and its absorption at that density, in VASP, 2 runs (174 to 175 atoms): 1,644 to 2,426 s each on 16 vCPUs (AMD EPYC).", "LAK ground state, with core levels and field gradients, in VASP, 2 runs (174 to 175 atoms): 996 to 1,434 s each on 16 vCPUs (AMD EPYC, Intel Xeon)."]}